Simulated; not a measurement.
{"formula": "LiGd4CuO8", "space_group": "Cmmm", "property": "Mössbauer parameters", "of": {"nucleus": "155Gd"}, "method": {"name": "r²SCAN", "program": "dft", "known_error": "In our tests its isomer shifts missed 17 measured ones by 0.02 mm/s on average, of a range of 0.7."}, "notes": ["The parameters are for atoms at rest. Velocities are for the γ ray of 86.5 keV. The coupling is eQVzz, for the ground level's tabulated quadrupole moment Q of +1270 mb (Stone, IAEA, INDC(NDS)-0833, 2021). A site's number counts its element's sites in the structure's order.", "The isomer shift is against a source in SmPd₃, from the density at the nucleus by a straight line that is fitted to the measured shifts of 17 sites. Thirteen of those sites are in closely related silicides, and none is in an oxide. In our tests on three metals, Vzz was 0.4 to 1.6 times the measured one.", "Spin–orbit coupling is left out, which can move the gradients at and beside Gd. In our tests it moved some heavy elements' by next to nothing, and Bi's in Bi₂Se₃ by over half.", "The gradients are those of the magnetic state, whose order, uneven filling of the orbitals or slight distortion can give a site a gradient or an asymmetry that the structure's symmetry forbids.", "Where the asymmetry is near 1, the signs and Vzz's axis say little.", "The remaining notes are on the crystal's structure and ground state.", "r²SCAN can choose the wrong magnetic order, or give one to a crystal that really has none."], "values": {"sites": {"Gd1": {"isomer_shift_mm_per_s": 0.52, "quadrupole_coupling_mm_per_s": -1.37, "Vzz_1e21_V_per_m2": -3.1, "asymmetry": 0.91, "Vzz_axis": "along c"}, "Gd2": {"isomer_shift_mm_per_s": 0.53, "quadrupole_coupling_mm_per_s": 1.4, "Vzz_1e21_V_per_m2": 3.18, "asymmetry": 1.0}}, "mean_isomer_shift_mm_per_s": 0.52}, "structure": {"cell": {"a": 5.479, "b": 11.816, "c": 5.479}, "sites": [["Li", "2a", 0, 0, 0], ["Gd", "4i", 0, 0.3511, 0], ["Gd", "4j", 0, 0.1494, 0.5], ["Cu", "2c", 0.5, 0, 0.5], ["O", "8m", 0.25, 0.25, 0.2491], ["O", "8o", 0.2617, 0, 0.262]], "relaxed_in": "r²SCAN", "starting_structure": "a calculated one, made by putting other elements into a structure from the Materials Project or the Crystallography Open Database and relaxing it with the learned potential PET-OMat"}, "ground_state": {"method": "r²SCAN", "program": "dft", "energy_above_hull_meV_per_atom": 11, "magnetic_order": "antiferromagnetic"}, "notes_on_the_results": {"notes": ["At Gd2 the asymmetry is so near 1 that the quadrupole coupling and Vzz have no sign.", "No hyperfine field is given, since in our tests at Eu and Gd its contact part was 3 to 8 times the whole measured field.", "The remaining notes are on the crystal's structure and ground state.", "At its size, the gap in r²SCAN is typically 20 to 40% too narrow, by our tests, and can be under half the real one."]}, "run_times": {"this_property": ["r²SCAN single point with electric field gradients (14 atoms, 200 k-points, spin-polarised): 2.7 min on 4 vCPUs (Intel Xeon)."]}}